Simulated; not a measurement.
{"formula": "Fe2VTe3", "space_group": "P2_1/m", "property": "magnetic ground state among collinear orders", "method": {"name": "r²SCAN+rVV10", "program": "dft", "known_error": "On metals of V to Ni other than oxides and halides in our tests, it told rightly whether a magnet has a net moment or is an antiferromagnet in 82 of 96, made strong magnets' net moments 14% too large on average, and gave moments to 13 of 22 that have no magnetic order. Its competing phases and elements may have used any of our builds. Put on one zero, their energies agreed within 0.13 meV per atom in nine of ten, but about one magnetic run in fifty ended in another state."}, "notes": ["The moments are spins alone, and a site's is that within a sphere whose radius is about 0.4 of its atom's shortest bond.", "A label such as Fe1 counts that element's sites, in the structure's order.", "The values with spin–orbit coupling rest on a further run, with no atom moved and the spins started along c. All the others leave it out.", "Plain r²SCAN's moments in the antiferromagnetic metals that we tested were about right where the measured ones are large, but 1 to 2 μB too high where those are about 2 μB or less. Plain r²SCAN also gives moments, small or large, to many metals that have no magnetic order.", "r²SCAN puts the magnetic metals Cr, Fe and Co too low in energy beside many of their compounds, so this crystal's energy above the hull may be too high."], "caution": "Some of these results are doubtful; see the notes after them.", "structure": {"cell": {"a": 7.743, "b": 3.828, "c": 10.187, "beta": 104.48}, "sites": [["Fe", "2e", 0.0436, 0.25, 0.4443], ["Fe", "2e", 0.6112, 0.25, 0.0952], ["V", "2e", 0.2208, 0.25, 0.7068], ["Te", "2e", 0.5775, 0.25, 0.8338], ["Te", "2e", 0.7119, 0.25, 0.4801], ["Te", "2e", 0.9511, 0.25, 0.1772]], "relaxed_in": "r²SCAN+rVV10", "starting_structure": "a calculated one from the Alexandria database"}, "values": {"magnetic_order": "antiferromagnetic", "kind_of_order_is_decided_in_this_method": true, "net_moment_μB_per_formula_unit": 0.0, "site_moments_μB": {"Fe1": [2.88, -2.88], "Fe2": [3.1, -3.1], "V": [1.92, -1.92], "Te1": [0.05, -0.05], "Te2": [0.06, -0.06], "Te3": [0.09, -0.09]}, "with_spin_orbit": {"sizes_of_spin_moments_μB": {"Fe": {"from": 2.88, "to": 3.1}, "V": 1.92}}, "without_it_on_the_same_k_points": {"sizes_of_spin_moments_μB": {"Fe": {"from": 2.88, "to": 3.1}, "V": 1.92}}, "list_of_orders": [{"order": "spins opposed in none of the Fe1–Fe1 pairs at 2.41 Å, all of the Fe1–V pairs at 2.68 Å, all of the Fe2–V pairs at 2.85 Å, all of the Fe2–Fe2 pairs at 2.95 Å and all of the Fe1–Fe2 pairs at 6.31 Å", "energy_meV_per_magnetic_atom": -55}, {"order": "the ground state's order (spins opposed in none of the Fe1–Fe1 pairs at 2.41 Å, all of the Fe1–V pairs at 2.68 Å, all of the Fe2–V pairs at 2.85 Å, all of the Fe2–Fe2 pairs at 2.95 Å and none of the Fe1–Fe2 pairs at 6.31 Å)", "energy_meV_per_magnetic_atom": -55}, {"order": "Fe opposed to V (spins opposed in none of the Fe1–Fe1 pairs at 2.41 Å, all of the Fe1–V pairs at 2.68 Å, all of the Fe2–V pairs at 2.85 Å, none of the Fe2–Fe2 pairs at 2.95 Å and none of the Fe1–Fe2 pairs at 6.31 Å)", "energy_meV_per_magnetic_atom": 0}, {"order": "spins opposed in all of the Fe1–Fe1 pairs at 2.41 Å, none of the Fe1–V pairs at 2.68 Å, all of the Fe2–V pairs at 2.85 Å, all of the Fe2–Fe2 pairs at 2.95 Å and none of the Fe1–Fe2 pairs at 6.31 Å", "energy_meV_per_magnetic_atom": 130}]}, "ground_state": {"method": "r²SCAN+rVV10", "program": "dft", "energy_above_hull_meV_per_atom": 31}, "notes_on_the_results": {"notes": ["By their coarse meshes of k-points, the list's energies can be several meV off.", "Spins are parallel out to 2.41 Å, and opposed in all of the Fe1–V pairs at 2.68 Å and in all of the Fe2–V pairs at 2.85 Å.", "This is the lowest state found from 58 collinear starts. The list's distances and energies, per Fe or V atom, are from rougher runs with fewer k-points, on one structure close to the final one. With the two compared states relaxed and with the full k-points, this state lies 26 meV per Fe or V atom below the state that parallel spins led to. The order that is lowest in the list ends 0.9 meV per Fe or V atom above this one. Some spins of a parallel start turned over by themselves, so there is no relaxed parallel state to compare with. The list leaves out further states, from +115 up.", "The ground state's bands, in r²SCAN+rVV10, touch or overlap only slightly, and that functional can close a real gap."]}}